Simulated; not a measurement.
{"formula": "KLiBiF6", "space_group": "P-31c", "property": "Bader charges", "method": {"name": "r²SCAN, with Bader's analysis of the density", "program": "our DFT code", "known_error": "In our tests on over 100 crystals, our DFT code's and VASP's mean charges of an element differed by 0.01 e in the median, and by about 0.3 e at most, in perchlorates, where our DFT code's match a calculation with all the electrons."}, "notes": ["A Bader charge is not an oxidation state: in a salt it's usually smaller, and in an alloy it also counts how the atoms share the space.", "Our own script averages the atoms' charges, and gives any maximum of the density on a bond between two like atoms of a non-metal or metalloid to those atoms.", "The values leave out spin–orbit coupling.", "The remaining notes are on the crystal's structure and ground state.", "r²SCAN can choose the wrong magnetic order, or give one to a crystal that really has none."], "caution": "The crystal's structure or ground state is in some doubt; see the notes after the results.", "values": {"mean_charges_e": {"K": 0.92, "Li": 0.92, "Bi": 2.53, "F": -0.73}, "mean_basin_volumes_Å3": {"K": 20.8, "Li": 3.0, "Bi": 15.0, "F": 17.6}}, "structure": {"cell": {"a": 5.517, "c": 11.476}, "sites": [["K", "2b", 0, 0, 0], ["Li", "2c", "1/3", "2/3", 0.25], ["Bi", "2d", "2/3", "1/3", 0.25], ["F", "12i", 0.0122, 0.3778, 0.1491]], "relaxed_in": "r²SCAN", "starting_structure": "a calculated one from the Alexandria database"}, "ground_state": {"method": "r²SCAN", "program": "our DFT code", "energy_above_hull_meV_per_atom": 97, "magnetic_order": "ferromagnetic", "kind_of_order_is_decided_in_this_method": false}, "notes_on_the_results": {"notes": ["The basins leave out 5% of the cell, where the density is under 0.001 electrons per bohr³.", "The remaining notes are on the crystal's structure and ground state.", "The magnetic order is undecided, since a rougher run with opposed spins, which are slight within the atomic spheres, ended near or below parallel spins and wasn't followed up.", "In r²SCAN, a gap as narrow as this crystal's is often half the real one, or less.", "By the formula's charges, its Bi has a partly filled s shell, so in the real crystal those ions may split into two valences, and have no moments. In our tests the lowest forms of BaBiO₃, SrBiO₃ and BiO₂ had two Bi sites and no moments."]}, "run_times": {"this_property": ["Our DFT code, r²SCAN single point with Bader charges (18 atoms, 196 k-points, spin-polarised): 19 s on 16 vCPUs (Intel Xeon)."]}}